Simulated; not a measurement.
{"formula": "Ca2NiPt4Ge3", "space_group": "P-4m2", "property": "optical response and colour of a metal", "method": {"name": "r²SCAN", "program": "dft", "known_error": "In our tests on 21 metals, its reflectance near 633 nm missed the measured one by 4 percentage points in the median, but by 19 to 28 in copper, TiN and AuAl₂, and in an earlier test by 38 in VN."}, "notes": ["The spectrum is that of independent particles, without local fields or spin–orbit coupling. The free electrons' damping isn't calculated, but taken as 0.1 eV. The transitions between bands are smeared by 0.1 eV, and their lifetimes, which would smooth peaks and dips, are left out.", "A reflectance is a flat surface's at normal incidence, and the colour is that of its mirror reflection in daylight. They and ε are means over polarisations. The film is free-standing and has that mean ε, and the sunlight is AM1.5G. The sphere is far smaller than the wavelength, and a value for a range is a mean over photon energy.", "The lowest plasmon is taken as the first energy at which ε₁ rises through zero with an ε₂ under 2, or under 5 if that zero is sharp. The strongest peak of energy loss can lie far higher. Over 8 eV ε₁ often grazes zero, so the plasmon can be many eV wide, and another zero could have counted. Its energy hasn't been tested against measurement."], "values": {"unscreened_plasma_energy_of_free_electrons_eV": 3.63, "least_unscreened_plasma_energy_over_polarisations_eV": 2.72, "polarisation_of_plasmon_and_onset": "across c", "lowest_plasmon_eV": 14.49, "interband_onset_eV": null, "reflectance_percent": {"450 nm": 47, "550 nm": 53, "633 nm": 61, "650 nm": 62}, "permittivity_at_633_nm": {"ε1": -8.8, "ε2": 16}, "interband_ε2": {"0.5 eV": 72, "0.75 eV": 34, "1 eV": 30, "1.25 eV": 26, "1.5 eV": 27, "2 eV": 15, "3 eV": 8.2, "5 eV": 7.1}, "plasmonic_quality_−ε1/ε2_at_633_nm": 0.55, "colour_CIELAB": {"L*": 79, "a*": 3, "b*": 7, "C*": 7}, "sunlight_absorbed_by_an_opaque_piece_percent": 40, "daylight_through_a_10_nm_film_percent": 32, "width_of_hyperbolic_range_eV": 0.0, "absorption_of_a_small_sphere_in_water_um2_per_um3": {"400 to 700 nm": 22, "700 to 1350 nm": 5.8}, "mean_interband_ε2_from_800_to_2500_nm": 33}, "structure": {"cell": {"a": 4.109, "c": 10.663}, "sites": [["Ca", "2g", 0, 0.5, 0.2414], ["Ni", "1a", 0, 0, 0], ["Pt", "1c", 0.5, 0.5, 0.5], ["Pt", "1d", 0, 0, 0.5], ["Pt", "2g", 0, 0.5, 0.865], ["Ge", "1b", 0.5, 0.5, 0], ["Ge", "2g", 0, 0.5, 0.6388]], "relaxed_in": "r²SCAN", "starting_structure": "a calculated one from the Alexandria database"}, "ground_state": {"method": "r²SCAN", "program": "dft", "energy_above_hull_meV_per_atom": 42, "magnetic_order": "none"}, "notes_on_the_results": {"notes": ["The free electrons' plasma energy is 3.63 eV (4.0 across c and 2.7 along c). The plasmon is given for light polarised across c, where the crystal conducts best. That polarisation's ε₁ first rises through zero at 2.59 eV, but with an ε₂ of 8.8 that is too damped to count as a plasmon. The lowest zero that is sharp, or has little loss, is the plasmon at 14.49 eV.", "For light polarised across c, the ε₂ of the transitions between bands is already over 1 at 0.3 eV, the lowest energy that is looked at, so no onset is given. A clear window, in which it stays under 1 just above the plasmon, is looked for only where the plasmon lies under 5 eV.", "At 633 nm, by axis, ε is −5.3 + 12i across c and −16 + 24i along c. Depending on the polarisation, it reflects 56% across c and 71% along c, a contrast of 15 points.", "Between 0.5 and 5 eV, a small sphere of it in water absorbs with its most prominent peak at 3.22 eV, where its cross-section for each volume is 45 μm² per μm³ and ε is −2.6 + 4.7i for the polarisation that absorbs most. By 5 eV that cross-section has risen further, to 57. The sphere's plasmon needs ε₁ near −3.5 and a small ε₂.", "From 5.91 eV to 7.67 eV, ε₁ is negative for one polarisation and positive for another, and that is the widest of several such stretches. But to count as hyperbolic it has to be larger in size than ε₂ in both, and no such range is 0.05 eV wide. Within that stretch it comes nearest at 6.68 eV, where ε is 0.87 + 4.8i across c and −1.8 + 4.4i along c."]}, "run_times": {"this_property": ["r²SCAN single point with independent-particle optics (10 atoms, 324 k-points, 162-point k-mesh for the optics, 168 bands, k·p interpolation between the k-points): 2.3 min on 4 vCPUs (AMD EPYC)."]}}